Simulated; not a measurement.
{"formula": "La2Pd2Bi", "space_group": "P4/mbm", "property": "surface energy and work function", "of": {"face": "(1 0 0)", "termination": "half a plane of Bi, with Pd at 0.96 Å beneath it as cut"}, "method": {"name": "r²SCAN+rVV10 on a slab", "program": "dft", "known_error": "In our r²SCAN tests, work functions were 0.2 eV too low on average and up to 0.7 (37 faces of 16 crystals), and five elements' mean surface energies within 21% of measurement; compounds' are untested."}, "notes": ["The surface stress is rough: in our test on one face of a metal, it went from 0.8 to 1.9 N/m with the mesh and the thickness.", "The cut leaves half of one plane on each side, and a face that ends in a whole plane can have very different values.", "The slab is bare and stoichiometric. A learned potential (PET-OMat) chose its cut and starting positions, from which r²SCAN+rVV10 relaxed it. A reconstruction may have been missed, and no other thickness was tried.", "The values leave out spin–orbit coupling."], "structure": {"cell": {"a": 7.814, "c": 4.105}, "sites": [["La", "4g", 0.1805, 0.6805, 0], ["Pd", "4h", 0.377, 0.877, 0.5], ["Bi", "2b", 0, 0, 0.5]], "relaxed_in": "r²SCAN+rVV10", "starting_structure": "a calculated one from the Alexandria database", "slab": {"atoms": 40, "thickness_A": 15.6, "surface_cell": {"a": 8.21, "b": 7.81, "gamma": 90.0}}}, "values": {"surface_energy_J_per_m2": 1.18, "work_function_eV": 4.11, "tensile_surface_stress_averaged_over_directions_N_per_m": 1.3, "outer_atoms_move_out_from_slab_middle_A": {"Bi": -0.27}}, "ground_state": {"method": "r²SCAN+rVV10", "program": "dft", "energy_above_hull_meV_per_atom": 61, "magnetic_order": "none"}, "notes_on_the_results": {"notes": ["The cut breaks 12.5 La–Bi (3.53 Å), 12.5 La–Pd (3.17 Å), 6.2 Pd–Bi (3.10 Å), 3.1 La–La (3.99 Å) and 3.1 Pd–Pd (2.72 Å) bonds per nm², for the two new faces together.", "Another cut of this face gives 1.26 J/m²."]}, "run_times": {"this_property": ["The learned potential PET-OMat, first guess at the structure, which DFT may not use (10 atoms): 9 s on 4 vCPUs (Intel Xeon).", "The learned potential PET-OMat, screening and relaxations of candidate slabs, 3 runs (at most 112 atoms): from 23 s (1 face) to 2.5 min (11 faces) on 16 vCPUs, summing to 3.9 min.", "r²SCAN+rVV10 relaxation in a fixed cell, 5 runs (cell with vacuum): from 60 s (20 atoms, 45 k-points, 5 steps) to 2.6 min (60 atoms, 20 k-points, 6 steps) on 16 vCPUs (Intel Xeon), summing to 9.1 min.", "r²SCAN+rVV10 single point, 10 runs: from 27 s (10 atoms, 840 k-points) to 2.1 min (60 atoms, 35 k-points, cell with vacuum) on 16 vCPUs, summing to 9.2 min.", "Together these used 5.9 vCPU-hours.", "These runs were for 5 cuts of its faces together."]}}